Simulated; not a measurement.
{"formula": "LaTiO3", "space_group": "R-3c", "property": "magnetic ordering temperature, exchange couplings and magnons", "method": {"name": "r²SCAN+U (U = 1.4 eV on Ti) fit to collinear orders' energies, with a classical Monte Carlo", "program": "The DFT code and UppASD 6.0.2", "known_error": "On oxides and fluorides with a U it was mostly too low, and came within a quarter of the measured ordering temperature for 7 of 9 in our first test but only 1 of 11 in a second, where it gave 0.1 to 2 times the measured one, and it was far too high for a ferromagnetic iodide."}, "notes": ["These values belong to the calculated collinear order, which may well not be the real one, and another order would have others.", "The couplings are from the energies of collinear orders, with the relaxed crystal held. 22 runs were made, in cells of up to 40 atoms. The k-meshes have 18 to 36 points.", "The magnons are from linear spin-wave theory without anisotropy.", "The Curie–Weiss temperature is much rougher than an ordering temperature, and can have the wrong sign where couplings compete.", "A coupling's neighbours are the number of such pairs that an atom of its first site has, on average.", "With the same couplings, quantum spins S would have mean-field and Curie–Weiss temperatures (S + 1)/S times as large as these classical ones.", "With a U the couplings and magnons may still be too strong. Classical spins order too low, which can hide that in the temperature.", "The remaining notes are on the crystal's structure and ground state.", "r²SCAN+U can choose the wrong magnetic order, or give one to a crystal that really has none.", "A U can give moments to a compound with one d electron that really has none, as it does the metal SrVO₃, and VO₂, whose ions really pair.", "With a U, an order of the d orbitals can distort a crystal far more than it really does."], "caution": "The crystal's structure or ground state is in some doubt; see the notes after the results.", "structure": {"cell": {"a": 5.744, "c": 13.131}, "sites": [["La", "6a", 0, 0, 0.25], ["Ti", "6b", 0, 0, 0], ["O", "18e", 0.4198, 0, 0.25]], "relaxed_in": "r²SCAN+U (U = 1.4 eV on Ti)", "starting_structure": "a calculated one from the Open Quantum Materials Database"}, "values": {"neel_temperature_K": 61, "mean_field_temperature_K": 82, "curie_weiss_temperature_K": -85, "model_keeps_the_order": true, "magnon_bandwidth_meV": 47, "fastest_magnon_speed_km_per_s": 17, "mean_spins_with_what_they_induce_μB": {"Ti": 1.0}, "chief_couplings": [{"pair": "Ti–Ti", "distance_Å": 3.97, "neighbours": 4, "spins": "opposed", "J_meV": -3.47}, {"pair": "Ti–Ti", "distance_Å": 3.97, "neighbours": 2, "spins": "opposed", "J_meV": -3.32}, {"pair": "Ti–Ti", "distance_Å": 5.49, "neighbours": 2, "spins": "parallel", "J_meV": -0.19}, {"pair": "Ti–Ti", "distance_Å": 5.49, "neighbours": 2, "spins": "parallel", "J_meV": -0.14}, {"pair": "Ti–Ti", "distance_Å": 5.49, "neighbours": 2, "spins": "parallel", "J_meV": -0.1}, {"pair": "Ti–Ti", "distance_Å": 5.74, "neighbours": 2, "spins": "parallel", "J_meV": -0.35}, {"pair": "Ti–Ti", "distance_Å": 5.74, "neighbours": 2, "spins": "parallel", "J_meV": -0.25}, {"pair": "Ti–Ti", "distance_Å": 5.74, "neighbours": 2, "spins": "parallel", "J_meV": -0.16}, {"pair": "Ti–Ti", "distance_Å": 6.57, "neighbours": 2, "spins": "opposed", "J_meV": -0.22}, {"pair": "Ti–Ti", "distance_Å": 6.98, "neighbours": 4, "spins": "opposed", "J_meV": -0.15}, {"pair": "Ti–Ti", "distance_Å": 7.95, "neighbours": 2, "spins": "parallel", "J_meV": 0.58}, {"pair": "Ti–Ti", "distance_Å": 7.95, "neighbours": 2, "spins": "parallel", "J_meV": 0.37}]}, "measured": ["Measured on LaTiO3 (orthorhombic distorted perovskite, Pnma): Néel temperature 146 K (neutron and x-ray diffraction).", "Measured on LaTiO3 (GdFeO3 type, Pnma): Néel temperature 150 K (single crystal, canted, weak ferromagnetism)."], "ground_state": {"method": "r²SCAN+U", "program": "dft", "energy_above_hull_meV_per_atom": 11, "magnetic_order": "antiferromagnetic"}, "notes_on_the_results": {"notes": ["They are fitted to E = −Σ J e·e over pairs of unit vectors, so a positive J favours parallel spins. There are 12 couplings, out to 7.9 Å, which take in those of longer bonds. The fit has no separate term for 2 bonds within that reach, the shortest at 6.98 Å, so their couplings are either missing or taken in by others. The fit misses the energies by 0.14 meV per spin, where those energies span 22 meV per spin.", "All of one atom's couplings add up to: Ti +21.1 meV. In such a sum each counts as positive where it favours this order. In the model, parallel spins lie 22 meV per spin above this order, with the structure held.", "In the model this order is stable against every small turn, so no spiral, canting or other order lies lower.", "The remaining notes are on the crystal's structure and ground state.", "The crystal's relaxation began in space group Imma with 10 atoms in the primitive cell, and didn't keep that symmetry, though it ended within 0.03 Å of some that it had lacked.", "The crystal lies 11 meV per atom above another structure of this formula, a measured one (COD 1532652) in space group Pnma.", "Against the structure on which the magnetic orders were first compared, the lowest one's relaxation strains the crystal by up to 3.9% and shifts atoms by up to 0.34 Å."]}, "run_times": {"this_property": ["r²SCAN+U single point, 22 runs (spin-polarised): from 9 s (20 atoms, 36 k-points) to 41 s (40 atoms, 24 k-points) on 16 vCPUs (AMD EPYC), summing to 8.7 min.", "UppASD, classical Heisenberg Monte Carlo temperature scan with the model's ground state and spin waves (4 spins and 56 couplings per cell, supercells of some thousands of spins): 16 s on 16 vCPUs (Intel Xeon).", "Together these used 2.4 vCPU-hours."]}}